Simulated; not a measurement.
{"formula": "Sr2Cu3SnGe4", "space_group": "P-4m2", "property": "optical response and colour of a metal", "method": {"name": "r²SCAN", "program": "dft", "known_error": "In our tests on 21 metals, its reflectance near 633 nm missed the measured one by 4 percentage points in the median, but by 19 to 28 in copper, TiN and AuAl₂, and in an earlier test by 38 in VN."}, "notes": ["The spectrum is that of independent particles, without local fields or spin–orbit coupling. The free electrons' damping isn't calculated, but taken as 0.1 eV. The transitions between bands are smeared by 0.1 eV, and their lifetimes, which would smooth peaks and dips, are left out.", "A reflectance is a flat surface's at normal incidence, and the colour is that of its mirror reflection in daylight. They and ε are means over polarisations. The film is free-standing and has that mean ε, and the sunlight is AM1.5G. The sphere is far smaller than the wavelength, and a value for a range is a mean over photon energy. The dip is the lowest clear local minimum from 390 to 750 nm, and its place is only rough.", "r²SCAN puts the filled d bands of Cu too high, so any transitions from them begin too low, in a true metal by some tenths of an eV.", "The lowest plasmon is taken as the first energy at which ε₁ rises through zero with an ε₂ under 2, or under 5 if that zero is sharp. The strongest peak of energy loss can lie far higher. Over 8 eV ε₁ often grazes zero, so the plasmon can be many eV wide, and another zero could have counted. Its energy hasn't been tested against measurement."], "structure": {"cell": {"a": 4.296, "c": 10.8}, "sites": [["Sr", "2g", 0, 0.5, 0.2646], ["Cu", "1a", 0, 0, 0], ["Cu", "2g", 0, 0.5, 0.6206], ["Sn", "1b", 0.5, 0.5, 0], ["Ge", "1c", 0.5, 0.5, 0.5], ["Ge", "1d", 0, 0, 0.5], ["Ge", "2g", 0, 0.5, 0.8473]], "relaxed_in": "r²SCAN", "starting_structure": "a calculated one from the Alexandria database"}, "values": {"unscreened_plasma_energy_of_free_electrons_eV": 4.24, "least_unscreened_plasma_energy_over_polarisations_eV": 1.81, "polarisation_of_plasmon_and_onset": "across c", "lowest_plasmon_eV": 13.74, "interband_onset_eV": null, "reflectance_percent": {"450 nm": 50, "550 nm": 49, "633 nm": 52, "650 nm": 53}, "permittivity_at_633_nm": {"ε1": 2.4, "ε2": 19}, "dip_in_reflectance": {"wavelength_nm": 540, "reflectance_percent": 49}, "interband_ε2": {"0.5 eV": 57, "0.75 eV": 26, "1 eV": 21, "1.25 eV": 15, "1.5 eV": 15, "2 eV": 18, "3 eV": 17, "5 eV": 7.6}, "colour_CIELAB": {"L*": 76, "a*": 2, "b*": -1, "C*": 2}, "sunlight_absorbed_by_an_opaque_piece_percent": 43, "daylight_through_a_10_nm_film_percent": 25, "width_of_hyperbolic_range_eV": 0.0, "absorption_of_a_small_sphere_in_water_um2_per_um3": {"400 to 700 nm": 14, "700 to 1350 nm": 6.3}, "mean_interband_ε2_from_800_to_2500_nm": 23}, "ground_state": {"method": "r²SCAN", "program": "dft", "energy_above_hull_meV_per_atom": 67, "magnetic_order": "none"}, "notes_on_the_results": {"notes": ["The free electrons' plasma energy is 4.24 eV (5.0 across c and 1.8 along c). The plasmon is given for light polarised across c, where the crystal conducts best. That polarisation's ε₁ first rises through zero at 1.67 eV, but with an ε₂ of 16 that is too damped to count as a plasmon. The lowest zero that is sharp, or has little loss, is the plasmon at 13.74 eV.", "Up to 8 eV, the mean ε₂ of the transitions between bands has a local peak of 20 at 1.8 eV. For light polarised across c, the ε₂ of the transitions between bands is already over 1 at 0.3 eV, the lowest energy that is looked at, so no onset is given. A clear window, in which it stays under 1 just above the plasmon, is looked for only where the plasmon lies under 5 eV.", "At 633 nm, by axis, ε is −1.1 + 15i across c and 9.5 + 26i along c. Depending on the polarisation, it reflects 51% across c and 54% along c, a contrast of 3 points.", "The absorption of a small sphere of it in water has no strong, clear peak between 0.5 and 5 eV, but rises to 69 μm² per μm³ by 5 eV. The sphere's plasmon needs ε₁ near −3.5 and a small ε₂.", "From 0.63 eV to 1.67 eV, ε₁ is negative for one polarisation and positive for another, and that is the widest of several such stretches. But to count as hyperbolic it has to be larger in size than ε₂ in both, and no such range is 0.05 eV wide. Within that stretch it comes nearest at 1.29 eV, where ε is −12 + 15i across c and 13 + 16i along c."]}, "run_times": {"this_property": ["r²SCAN single point with independent-particle optics (10 atoms, 294 k-points, 147-point k-mesh for the optics, 142 bands, k·p interpolation between the k-points): 66 s on 4 vCPUs (AMD EPYC)."]}}